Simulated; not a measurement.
{"formula": "SrCaAg2Bi2", "space_group": "P-3m1", "property": "orbital make-up of the electronic states", "method": {"name": "r²SCAN+rVV10, with Löwdin's projections of the states", "program": "our DFT code", "known_error": "In our tests on 61 crystals, our DFT code and VASP agreed within 0.05 eV on a centre and 1 point on a share nine times in ten, but another choice of orbitals often changes a share by 10 to 60% of itself, and typically moves a centre by 0.1 eV, or by 0.3 for an early metal's d and 0.7 for a metal's p."}, "notes": ["Our DFT code projects the states on free atoms' orbitals, made orthogonal by Löwdin's method, and our own script averages over energy, so counts and shares are approximate.", "A shell's centre is the mean energy of the middle 80% of its filled states, over all its element's atoms, and its marks are the means around their 10% and 90% points. Its count includes its share of the bonds, so a formally empty shell has one too.", "Energies are from the Fermi level, and states are counted down to −12 eV, or −17 for Bi 6s and Bi 6p. A shell may have gaps between its marks, so its centre is a mean and needn't be a level. Weight in a distant band can pull a mark far out, and the centre too.", "Densities of states are of both spins, and are converged to about 5%, except beside narrow peaks and in dips. Those at the Fermi level are averaged over about 0.1 eV, so beside a steep edge they take in its tail.", "The rest of the states lies in shells that aren't named, such as most elements' outer s, or in no orbital, as between the atoms. Most metals' empty p shells aren't projected on, so their neighbours' counts and shares take in part of that weight.", "The empty d shells of Sr and Ca are projected on for the shares, and not for the counts.", "The d shells of Sr and Ca are wide enough to take in part of the neighbours' states, so their weight at the Fermi level can be too high.", "These states are calculated without spin–orbit coupling, which would split Bi 6p."], "caution": "The crystal's structure or ground state is in some doubt; see the notes after the results.", "values": {"filled_shells": {"Ag 4d": {"electrons_per_atom": 9.9, "centre_eV": -5.5, "lower_mark_eV": -5.9, "upper_mark_eV": -4.7}, "Bi 6s": {"electrons_per_atom": 1.8, "centre_eV": -11.52, "lower_mark_eV": -11.8, "upper_mark_eV": -8.5}, "Bi 6p": {"electrons_per_atom": 4.6, "centre_eV": -2.73, "lower_mark_eV": -5.5, "upper_mark_eV": -1.2}}, "states_at_the_fermi_level_per_eV_per_atom": 0.024, "mean_states_per_eV_per_atom_in_ranges_from_the_fermi_level": {"−1.5 to 0 eV": 0.26, "−0.3 to 0 eV": 0.013, "0 to 0.3 eV": 0.079, "0 to 1.5 eV": 0.45}, "shares_at_the_fermi_level_percent": {"Ca 3d": 26, "Bi 6p": 19, "Sr 4d": 16, "Ag 4d": 5, "Bi 6s": 4, "the rest": 30}, "states_at_the_fermi_level_per_eV_per_atom_of_its_element": {"Sr 4d": 0.023, "Ca 3d": 0.039, "Ag 4d": 0.004, "Bi 6s": 0.003, "Bi 6p": 0.014}}, "structure": {"cell": {"a": 4.848, "c": 8.229}, "sites": [["Sr", "1a", 0, 0, 0], ["Ca", "1b", 0, 0, 0.5], ["Ag", "2d", "1/3", "2/3", 0.2961], ["Bi", "2d", "1/3", "2/3", 0.7469]], "relaxed_in": "r²SCAN+rVV10", "starting_structure": "a calculated one from the Alexandria database"}, "ground_state": {"method": "r²SCAN+rVV10", "program": "our DFT code", "energy_above_hull_meV_per_atom": 15, "magnetic_order": "none"}, "notes_on_the_results": {"notes": ["Within 1.5 eV of the Fermi level the density of states, per eV and atom and averaged over about 0.1 eV, is highest (0.80) at −1.35 eV. It stays above half of that from −2.98 to −1.12 eV, which reaches beyond those 1.5 eV. Within 1.5 eV of the Fermi level it is lowest (0.011) at −0.10 eV.", "The remaining notes are on the crystal's structure and ground state.", "The ground state's bands, in r²SCAN+rVV10, touch or overlap only slightly, and that functional can close a real gap.", "Spin–orbit coupling takes the ground state's density of states at the Fermi level from 0.02 to 0.05 per eV per atom."]}, "run_times": {"this_property": ["Our DFT code, r²SCAN+rVV10 single point with density of states, 2 runs (6 atoms, 405 k-points, 2,048-point k-mesh for the density of states): 14 to 17 s each on 16 vCPUs (AMD EPYC).", "Of these, the runs added for the analysis of the shells (methods run: r²SCAN+rVV10) used 3.7 vCPU-minutes.", "Of these, the runs added for the analysis of the Fermi level (methods run: r²SCAN+rVV10) used 4.5 vCPU-minutes.", "A calculation may also rest on runs that weren't added for it."]}}